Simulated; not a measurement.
{"formula": "Ca8Zn4Ge5Si3O28", "space_group": "P1", "property": "Bader charges", "method": {"name": "r²SCAN, with Bader's analysis of the density", "program": "our DFT code", "known_error": "In our tests on over 100 crystals, our DFT code's and VASP's mean charges of an element differed by 0.01 e in the median, and by about 0.3 e at most, in perchlorates, where our DFT code's match a calculation with all the electrons."}, "notes": ["Sites are numbered by element in the order of the structure's list, and are given only where an element's atoms differ by 0.05 e or more.", "A Bader charge is not an oxidation state: in a salt it's usually smaller, and in an alloy it also counts how the atoms share the space.", "Our own script averages the atoms' charges, and gives any maximum of the density on a bond between two like atoms of a non-metal or metalloid to those atoms.", "The remaining notes are on the crystal's structure and ground state.", "The gap in r²SCAN is typically 20 to 30% too narrow, by our tests."], "structure": {"cell": {"a": 7.921, "b": 9.027, "c": 9.399, "alpha": 66.4, "beta": 89.84, "gamma": 89.97}, "sites": [["Ca", "1a", 0, 0, 0], ["Ca", "1a", 0.0653, 0.5051, 0.4974], ["Ca", "1a", 0.2044, 0.2515, 0.2708], ["Ca", "1a", 0.3651, 0.6603, 0.6778], ["Ca", "1a", 0.5008, 0.412, 0.4417], ["Ca", "1a", 0.563, 0.9114, 0.9435], ["Ca", "1a", 0.7046, 0.1603, 0.1765], ["Ca", "1a", 0.8627, 0.7597, 0.7625], ["Zn", "1a", 0.1929, 0.6291, 0.0848], ["Zn", "1a", 0.3778, 0.2851, 0.8585], ["Zn", "1a", 0.691, 0.7867, 0.3605], ["Zn", "1a", 0.8748, 0.1296, 0.583], ["Ge", "1a", 0.0515, 0.4291, 0.8937], ["Ge", "1a", 0.2372, 0.0844, 0.6784], ["Ge", "1a", 0.3288, 0.8311, 0.2661], ["Ge", "1a", 0.7358, 0.3308, 0.7631], ["Ge", "1a", 0.8269, 0.585, 0.1777], ["Si", "1a", 0.0114, 0.9291, 0.3894], ["Si", "1a", 0.5119, 0.4848, 0.0534], ["Si", "1a", 0.5533, 0.9861, 0.5533], ["O", "1a", 0.006, 0.7608, 0.5389], ["O", "1a", 0.0242, 0.498, 0.2444], ["O", "1a", 0.0396, -0.0012, 0.7461], ["O", "1a", 0.0522, 0.2486, 0.0543], ["O", "1a", 0.1089, 0.6139, 0.8999], ["O", "1a", 0.186, 0.4244, 0.7469], ["O", "1a", 0.2071, 0.9703, 0.3172], ["O", "1a", 0.2221, 0.8268, 0.1057], ["O", "1a", 0.2365, 0.2686, 0.5171], ["O", "1a", 0.3308, 0.6459, 0.4257], ["O", "1a", 0.3419, 0.0867, 0.8407], ["O", "1a", 0.359, 0.9439, 0.6286], ["O", "1a", 0.3852, 0.4878, 0.1904], ["O", "1a", 0.4619, 0.3184, 0.0346], ["O", "1a", 0.5076, 0.6532, 0.9041], ["O", "1a", 0.5258, 0.9175, 0.1968], ["O", "1a", 0.5389, 0.4144, 0.6922], ["O", "1a", 0.5571, 0.1529, 0.402], ["O", "1a", 0.6045, 0.8185, 0.5371], ["O", "1a", 0.6785, 0.9923, 0.6893], ["O", "1a", 0.7057, 0.4432, 0.1295], ["O", "1a", 0.7221, 0.5887, 0.3398], ["O", "1a", 0.7362, 0.1464, 0.9244], ["O", "1a", 0.8272, 0.7696, 0.017], ["O", "1a", 0.8439, 0.478, 0.8127], ["O", "1a", 0.8481, 0.3272, 0.6046], ["O", "1a", 0.8862, 0.9247, 0.2529], ["O", "1a", 0.9611, 0.0956, 0.408]], "relaxed_in": "r²SCAN", "starting_structure": "a calculated one from the Materials Project"}, "values": {"mean_charges_e": {"Ca": 1.65, "Zn": 1.32, "Ge": 2.43, "Si": 3.3, "O": -1.45}, "charges_of_unlike_sites_e": {"O1": -1.63, "O2": -1.35, "O3": -1.35, "O4": -1.36, "O5": -1.33, "O6": -1.36, "O7": -1.52, "O8": -1.34, "O9": -1.37, "O10": -1.37, "O11": -1.34, "O12": -1.53, "O13": -1.57, "O14": -1.56, "O15": -1.63, "O16": -1.35, "O17": -1.34, "O18": -1.64, "O19": -1.56, "O20": -1.58, "O21": -1.53, "O22": -1.34, "O23": -1.37, "O24": -1.37, "O25": -1.34, "O26": -1.34, "O27": -1.57, "O28": -1.56}, "mean_basin_volumes_Å3": {"Ca": 12.2, "Zn": 10.2, "Ge": 7.9, "Si": 2.8, "O": 15.3}}, "ground_state": {"method": "r²SCAN", "program": "our DFT code", "energy_above_hull_meV_per_atom": 3, "magnetic_order": "none"}, "run_times": {"this_property": ["Our DFT code, r²SCAN single point with Bader charges (48 atoms, 64 k-points): 74 s on 16 vCPUs (AMD EPYC)."]}}